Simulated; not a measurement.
{"formula": "ZrO2", "space_group": "Pbca", "property": "point defect", "of": {"defect": "Ta on Zr's site"}, "method": {"name": "r²SCAN supercell at one k-point, searched from several starting structures in PBEsol, relaxed in VASP, given its energies by single points in our DFT code, corrected for its size, and set against HSE06's band edges", "program": "VASP 6.6.1 for the supercells' structures, with our DFT code for their energies, our DFT code for the band edges and the permittivity, and pydefect 0.10.1 for the correction", "known_error": "Twenty donors' levels were 0.15 eV from measured ones on average, but the seven deeper than 0.1 eV were 0.4 off and the worst 1.4; formation energies were 0.5 eV off for Schottky and Frenkel pairs, nearly all in halides, and a like calculation of neutral oxygen vacancies was 0.8 eV off. All those tests but the oxygen vacancies' had VASP's energies for the supercells, and not our DFT code's. The cells weren't relaxed again in our DFT code, which would usually change the energies only slightly. A capture's relaxation and emission peak are more sensitive to that."}, "notes": ["Charges from +1 to −1 were calculated, in a supercell of 96 atoms whose images lie 10.5 Å apart. There, at one mean-value k-point, away from Γ, VASP relaxed twelve defect structures with PBEsol, and then, with r²SCAN, the best at each charge that the defect held. A relaxation stops, often at its first step in the second functional, once it is predicted to gain under 4 meV more in the first or 8 meV in the second, and that gain is counted. One that runs out of steps may have up to 50 meV left. The size correction (after Kumagai and Oba) uses a static permittivity of 22 to 28 by axis.", "Where Ta has a partly filled d or f shell, its levels are less sure, since r²SCAN misplaces such a shell.", "Each charge's spin was chosen at a k-point that splits degenerate levels, and in PBEsol unless another came close there, so a higher one may be the true one. Only the nearest neighbours are listed, so longer bonds may be left out. HSE06 often makes so wide a gap too narrow, by a few tenths of an eV or, in the widest, by over 2 eV, so levels may lie further from one edge or both than is given, and one just inside the true gap may be missed. The edges' error also passes into the formation energies of charged states, and of those with a shallow or localised carrier.", "Spin–orbit coupling is left out, though it is strong in the 5d shell of Ta, so any level or spin that involves that shell is less sure.", "The remaining notes are on the crystal's structure and ground state.", "The gap in r²SCAN is typically 20 to 30% too narrow, by our tests."], "caution": "Some of these results are doubtful; see the notes after them.", "values": {"host_band_gap_eV": 5.38, "stable_charges": [1, 0, -1], "transition_levels": [{"charges": "+1/0", "above_valence_band_eV": 4.52, "below_conduction_band_eV": 0.86, "kind": "electron localised at the defect"}, {"charges": "0/-1", "above_valence_band_eV": null, "below_conduction_band_eV": null}], "formation_energy_with_fermi_level_at_valence_band_top_eV": {"+1": -3.96, "0": 0.56, "-1": 5.77}, "formation_energy_with_fermi_level_in_mid_gap_eV": -1.27, "growth_for_these_energies": {"favours_the_defect": "most", "chemical_potentials_from_elements_at_0_K_eV": {"Ta": -0.11, "Zr": -2.62}, "in_equilibrium_with": ["solid Ta₄O₅ (structure by analogy)", "solid Ta₂O₅ (structure by analogy)"]}, "unpaired_electrons": {"+1": 0, "0": 1, "-1": 2}, "capture_of_a_carrier": {"charge_before": 0, "captures": "hole", "zero_phonon_line_eV": 4.52, "relaxation_energy_eV": 0.73, "mean_phonon_energy_meV": 78, "huang_rhys_factor": 9.4, "classical_barrier_to_nonradiative_capture_eV": 4.89, "emission_peak_if_radiative_eV": 3.79, "emission_width_at_300_K_eV": 0.59}}, "structure": {"cell": {"a": 5.099, "b": 10.092, "c": 5.27}, "sites": [["Zr", "8c", 0.247, 0.1156, 0.0342], ["O", "8c", 0.0021, 0.0222, 0.7388], ["O", "8c", 0.1277, 0.7104, 0.3742]], "relaxed_in": "r²SCAN", "starting_structure": "a calculated one from the Materials Project"}, "ground_state": {"method": "r²SCAN", "program": "our DFT code", "energy_above_hull_meV_per_atom": 13, "magnetic_order": "none"}, "notes_on_the_results": {"notes": ["Aligned by the mean electrostatic potential, HSE06's valence-band top lies 0.73 eV below r²SCAN's, and its conduction-band bottom 0.37 eV above r²SCAN's, whose gap is 4.27 eV with the supercell's settings. Unless it is said below, a deep level stays put while those edges move, so its depth changes by that edge's shift.", "The formation energies and levels are from single points in our DFT code with r²SCAN, at the same k-point, on the structures that VASP relaxed: the perfect cell's and the defect's at charges of +1, 0 and −1, and also as the trapped electron distorts it. The elements' energies are our DFT code's too, as the chemical potentials are. The structures, the spins, the orbitals that decide which states count and the relaxation that follows a capture are VASP's. So are r²SCAN's own gap and band edges above, and the energy by which the perfect crystal traps a carrier, which therefore compares only roughly with the energies here.", "At the level (+1/0) the electron is localised on a single Ta (one with 7 O neighbours). Its energy is taken from the orbital that it fills, in the distorted cell with that orbital empty, since r²SCAN would spread it out, and moves with the conduction-band bottom from r²SCAN to HSE06. The level (0/−1) isn't settled, since if the localised electron comes out too deep, it comes out too near the conduction band. The crossing (+1/−1) doesn't depend on that, and lies 4.87 eV above the valence-band top.", "At a charge of +1, it has 7 O at 1.94 to 2.16 Å, where Zr had 7 O at 2.05 to 2.23 Å. At a charge of −1, with two unpaired electrons and 63% of the atoms' spin on one Ta, it has 7 O at 2.09 to 2.21 Å, where Zr had 7 O at 2.05 to 2.23 Å. At a charge of 0 the defect has the localised electron. 74% of its orbital is on one Ta. The Ta's 7 bonds to O, of 1.94 to 2.16 Å, lengthen by between 0.00 and 0.10 Å.", "At a charge of 0 the defect can capture a hole from the valence-band top, which frees 4.52 eV. The atoms then move, by 1.2 amu^½ Å in mass-weighted distance, and give 0.73 eV to phonons, so the emission peaks at 3.79 eV. Of that relaxation, 0.29 eV is the correction for the cell's size, mostly for the ions' polarisation beyond it. The motion and its forces are only those within the cell. By the forces that set off that motion, the phonons' mean energy is 78 meV, and so the Huang–Rhys factor is 9.4. That makes the band 0.56 eV wide at half its height in the cold, and 0.59 eV at 300 K. The two states' parabolas cross 4.9 eV up, which is the classical barrier to capture without light. Any error in HSE06's gap passes into these energies. Stiff modes rule the phonons' mean energy, so the Huang–Rhys factor is a lower bound. This isn't the light of a transition within Ta's own d or f shells, which wasn't calculated. The hole is taken from its band's edge, though by this method it first traps itself in this crystal, by 0.59 eV, which would lower the zero-phonon line by as much. In our tests in GaN, this method's emission peaks were 0.15 to 0.9 eV too low.", "Whether the perfect crystal traps an electron as deeply isn't known.", "These numbers aren't settled, and are only for information. Counted from the valence-band top, the runs put the level (0/−1) at 5.21 eV.", "O₂ is taken as no richer than at 1000 K and 1 bar, and all else is at 0 K. With the Fermi level less than 3.96 eV above the valence-band top its energy is below zero, so it would form until it had pushed the Fermi level back.", "The remaining notes are on the crystal's structure and ground state.", "The crystal lies 13 meV per atom above another structure of this formula, a measured one (COD 2300296) in space group P2_1/c."]}, "run_times": {"this_property": ["Our DFT code, r²SCAN single point (24 atoms, 48 k-points): 15 s on 4 vCPUs (AMD EPYC).", "Our DFT code, HSE06 single point with band energies (24 atoms, 18 k-points, bands at 3 k-points): 66 s on 16 vCPUs (AMD EPYC).", "Our DFT code, r²SCAN single point with band energies (24 atoms, 64 k-points, bands at 4 k-points): 18 s on 4 vCPUs (AMD EPYC).", "Our DFT code, r²SCAN DFPT Γ-point phonons, permittivity and Born charges with their ground state (24 atoms, 48 k-points, further k-points of its own for the field's response): 71 s on 16 vCPUs (AMD EPYC).", "pydefect, finite-size charge corrections, 20 runs: 2 to 4 s each on 4 vCPUs (AMD EPYC), summing to 47 s.", "Our DFT code, r²SCAN single point, 5 runs (96 atoms, 1 k-point): from 34 s (charged cell) to 78 s (spin-polarised) on 4 vCPUs (Intel Xeon), summing to 4.6 min.", "Our DFT code, r²SCAN single point with band energies (24 atoms, 64 k-points, bands at 14 k-points): 23 s on 4 vCPUs (Intel Xeon).", "Its runs, timed or not, include those on the perfect crystal, and any on an element, but not those behind its hull of competing phases."]}}